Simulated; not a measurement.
{"formula": "Cu2Ga2Te3S", "space_group": "C2", "property": "orbital make-up of the electronic states", "method": {"name": "r²SCAN+rVV10, with Löwdin's projections of the states", "program": "our DFT code", "known_error": "In our tests on 61 crystals, our DFT code and VASP agreed within 0.05 eV on a centre and 1 point on a share nine times in ten, but another choice of orbitals often changes a share by 10 to 60% of itself, and typically moves a centre by 0.1 eV, or by 0.3 for an early metal's d and 0.7 for a metal's p."}, "notes": ["Our DFT code projects the states on free atoms' orbitals, made orthogonal by Löwdin's method, and our own script averages over energy, so counts and shares are approximate.", "A shell's centre is the mean energy of the middle 80% of its filled states, over all its element's atoms, and its marks are the means around their 10% and 90% points. Its count includes its share of the bonds, so a formally empty shell has one too.", "Energies are from the valence-band top, and states are counted down to −12 eV, or −17 for Ga 4s, Ga 4p, Te 5s, Te 5p and S 3p. A shell may have gaps between its marks, so its centre is a mean and needn't be a level. Weight in a distant band can pull a mark far out, and the centre too.", "The shares of the highest filled and the lowest empty state are means over any states that are degenerate with them. Those within 0.3 eV can differ, since a flatter band nearby can outweigh that state.", "The rest of the states lies in shells that aren't named, such as most elements' outer s, or in no orbital, as between the atoms. Most metals' empty p shells aren't projected on, so their neighbours' counts and shares take in part of that weight.", "These states are calculated without spin–orbit coupling, which would split Te 5p.", "The remaining notes are on the crystal's structure and ground state.", "r²SCAN+rVV10 puts Cu's and Ag's filled d levels too high, so such a compound's gap is typically 0.6 to 1.1 eV too narrow, and can close."], "values": {"filled_shells": {"Cu 3d": {"electrons_per_atom": 9.8, "centre_eV": -2.3, "lower_mark_eV": -3.7, "upper_mark_eV": -1.2}, "Ga 4s": {"electrons_per_atom": 1.1, "centre_eV": -7.65, "lower_mark_eV": -13.0, "upper_mark_eV": -3.5}, "Ga 4p": {"electrons_per_atom": 1.8, "centre_eV": null, "lower_mark_eV": null, "upper_mark_eV": -1.7}, "Te 5s": {"electrons_per_atom": 1.7, "centre_eV": -11.81, "lower_mark_eV": -12.6, "upper_mark_eV": -7.4}, "Te 5p": {"electrons_per_atom": 4.4, "centre_eV": -3.35, "lower_mark_eV": -6.1, "upper_mark_eV": -0.9}, "S 3p": {"electrons_per_atom": 4.7, "centre_eV": -4.63, "lower_mark_eV": -7.0, "upper_mark_eV": -1.6}}, "shares_within_0.3_eV_of_the_valence_band_top_percent": {"Te 5p": 49, "Cu 3d": 33, "S 3p": 12, "Ga 4p": 2, "Te 5s": 1, "the rest": 3}, "shares_within_0.3_eV_of_the_conduction_band_bottom_percent": {"Ga 4s": 30, "Te 5p": 23, "Ga 4p": 10, "Te 5s": 6, "Cu 3d": 4, "S 3p": 4, "the rest": 22}, "shares_of_the_highest_filled_state_percent": {"Te 5p": 45, "Cu 3d": 34, "S 3p": 16, "Ga 4p": 1, "Te 5s": 1, "the rest": 2}, "shares_of_the_lowest_empty_state_percent": {"Ga 4s": 30, "Te 5s": 16, "Te 5p": 14, "Ga 4p": 5, "Cu 3d": 2, "S 3p": 2, "the rest": 31}}, "structure": {"cell": {"a": 12.885, "b": 5.837, "c": 5.816, "beta": 116.17}, "sites": [["Cu", "4c", 0.113, 0, 0.8357], ["Ga", "4c", 0.1194, 0.4545, 0.3866], ["Te", "2a", 0, 0.7312, 0], ["Te", "4c", 0.2495, 0.7221, 0.7656], ["S", "2b", 0, 0.2252, 0.5]], "relaxed_in": "r²SCAN+rVV10", "starting_structure": "a calculated one, made by putting other elements into a structure from the Materials Project or the Crystallography Open Database and relaxing it with the learned potential PET-OMat"}, "ground_state": {"method": "r²SCAN+rVV10", "program": "our DFT code", "energy_above_hull_meV_per_atom": 29, "magnetic_order": "none"}, "notes_on_the_results": {"notes": ["Part of Ga 4p lies far down, among the s bands, which pull its lower mark down to −12.7 eV, and can pull its centre too, which comes out at −5.67 eV, so neither is given as a value."]}, "run_times": {"this_property": ["Our DFT code, r²SCAN+rVV10 single point with density of states (8 atoms, 6×6×6 k-mesh, 11×11×11 k-mesh for the density of states): 65 s on 16 vCPUs (Intel Xeon)."]}}